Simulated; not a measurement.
{"title": "A matched pair for the selective deposition of Mo: Mo(NtBu)₂(NMe₂)₂, with no inhibitor, on Mo(110) and on SiO₂", "precursor": "Mo(NtBu)₂(NMe₂)₂ [bis(tert-butylimido)bis(dimethylamido)molybdenum]", "co-reactant": "H₂ [hydrogen]", "series": ["Selective deposition: Mo(NtBu)₂(NMe₂)₂ [bis(tert-butylimido)bis(dimethylamido)molybdenum], with no inhibitor, on two surfaces. The first is each member in turn, and the second is amorphous SiO₂ with 4.1 OH per nm²", "Selective deposition: each precursor, with no inhibitor, on two surfaces. The first is bare Mo(110), and the second is amorphous SiO₂ with 4.1 OH per nm²", "Selective deposition: Mo(NtBu)₂(NMe₂)₂ [bis(tert-butylimido)bis(dimethylamido)molybdenum], with no inhibitor, on two surfaces. The first is bare Mo(110), and the second is each member in turn"], "method": "Plane-wave PAW DFT, on periodic slabs. Learned potentials quenched any glass and proposed the poses and paths, and r²SCAN+rVV10 refined the lowest, so it gives the structures, bond lengths and charges. The other functionals' energies are single points on those structures, with hybrids only where the slab has a gap. A lower pose or path may exist, and only a few sorts of first reaction were searched.", "known_errors": "Such calculations failed our test of whether they predict a measured selectivity. A kinetic rule, which we fixed beforehand, turned their energies into a call of growth on one surface, on the other, or with no selectivity. It was right for 22 of 50 published cases (44%), where always saying “no selectivity” is right for 25. Of the 25 selective cases it got 6 and had 3 backwards, and it called 9 of the other 25 selective. Where all the functionals agreed it was right for 19 of 38. On 24 further cases it got 11, as does that same guess. This tests the slabs, the energies and that rule together, and says nothing of any one energy's accuracy. The simpler comparisons of rates that are given here weren't tested themselves, and neither they nor the methods' agreement should be read as a forecast of whether or where a film grows. Each surface is one small, ideal patch, which is taken to stay as it is. A rate is that of the most reactive site that was found, however scarce, so a face with few such sites can seem as reactive as one with many. Steps, grain boundaries, dirt, later reactions, the precursor's decomposition in the gas and the growth of nuclei are left out, so a ratio of first steps' rates isn't a film's selectivity. This method's transition states missed our check against measurements: r²SCAN+rVV10 put 18 of 19, mostly of small molecules on silicon and metals, lower against the gas than experiments do, and was off by 0.38 eV on average (76% of their mean size, or 3.7 decades in a rate at 250 °C), and rev-vdW-DF2 by 0.30 eV (59%). A second check judged r²SCAN+rVV10's mean errors by pass marks that we fixed beforehand. Its measurements are mostly of small molecules, and its desorptions mostly of weakly bound ones, near 200 K. The 55 free-energy barriers to desorption from metals were 22% off, mostly too high, which passes, but is no better than guessing one value for all (rev-vdW-DF2 was 30% off, mostly too low, and misses). Without Au and Ag r²SCAN+rVV10's error is 32%, which would miss. The 31 on bare oxides and graphite were 18% off, which passes (rev-vdW-DF2 was 29% off, and misses). The 20 prefactors of desorption were 1.5 decades off, mostly too high, which only just passes, but is no better than guessing one value for all. The 16 free-energy barriers to a first reaction on metals were 26% off, mostly too low, which misses (rev-vdW-DF2 was 26% off, mostly too low, and misses). The 14 free-energy barriers to a layer's decomposition on metals were 51% off, mostly too high, which misses, and is no better than guessing one value for all (rev-vdW-DF2 was 50% off, and misses). The worst was four times too high, in a perfect layer that left its fragments no free site, and 3 more layers gave no value. The 10 chances that a precursor reacts at a collision were 4.2 decades off, too high in 8, which misses, and is no better than guessing one value for all (rev-vdW-DF2 was 4.0 decades off, too high in 8, and misses). About half of those references are our estimates from the dose that saturates a face, whereas the calculation is for its best site. The 12 chances that H₂ or CH₄ reacts at a collision with a metal were 1.6 decades off, too high in 12, which passes (rev-vdW-DF2 was 1.0 decades off, too high in 10, and passes). The 43 full layers' densities were 27% off, which misses. On metals the outcome was right for 42 of 43 molecules that react on heating, and 18 of 27 that leave whole, which misses. Another 5 of its slowest cases hadn't ended. No rate was checked for a precursor of Mo, Ru or Hf, on a native oxide, or for any precursor on a layer. The SiO₂ slab isn't in its lowest form. The values here count from the slab as it was prepared, unless they say otherwise.", "definitions": "Energies are electronic ones, in eV, with no zero-point term. A binding energy, a top and a reaction energy count from the surface and the molecule apart, and are negative where they lie lower. A reaction's top is its highest saddle, or what stands in for one, and its products may lie higher still. Its barrier is that top above the whole molecule's bound state, as it's given. No barrier was searched between that state and the gas or a path's start, so the desorption barrier is taken as the binding's size. A reaction's values are those of the site where its path was followed, and its product may lie lower at another. A table of the fastest reaction's rates takes each method's own fastest at each temperature. A star marks what is bound to the surface, and ·H a molecule or ligand that has taken up a hydrogen.", "rates": {"about": "Rates are by transition-state theory, from each named method's energies on r²SCAN+rVV10's structures, with a value for each temperature. The spread is the range of the methods' logarithms. rev-vdW-DF2 and optB88-vdW are close kin, so their agreement shows little. Gases are ideal, with their translation, rigid rotation, symmetry number and spin. Calculated vibrations are r²SCAN+rVV10's harmonic ones, of the whole molecule and of the surface's light atoms that it engages. A small imaginary one counts as real, and any under 50 cm⁻¹ is raised to that. Estimated vibrations come from a rule of ours, which turns a gas's rigid motions into soft vibrations and is fitted to calculated ones, so their prefactors are only typical ones. On 919 calculated states, most of them outside that fit, it misses the free energy's thermal part by 12% on average (about 13-fold in a rate at 280 °C), and by far more with bulky ligands, so it's shifted to match a like calculated state where there is one. Where H₂ meets a precursor's fragment, the estimate for a top or an added product is instead the median of the like calculated ones, which misses those by 7% on average. Every site is taken to cover 0.2 nm², to match the calculated one, to ignore its neighbours and to trap each molecule that strikes it while it's empty. Desorption follows from that by detailed balance. “At once” marks a constant over kT/h, about 10¹³ s⁻¹, where this theory fails and no spread is given. A reaction's rate is how fast an unreacted site is converted for good, if that were its only reaction. A product can fall back until its by-product leaves, or until a further step uses it up, which is assumed to take a second. Only the time that a site spends unreacted is counted, so a rate can exceed that step's. A reaction with no barrier, whose product lies below the bound molecule, is taken straight from the gas, with no wait as that molecule, so its rate is an upper limit. An H atom that splits off an arriving molecule on a metal is assumed not to return. The rate includes the wait for a molecule, so it can't exceed the collisions, and methods that all reach that limit may still differ on the barrier. Tunnelling, other conformers and a weakly bound molecule's free gliding are left out, so the spread isn't the whole error. These are single steps on an ideal face, and not rates of growth.", "celsius": [150, 250, 350], "pressures_Pa": {"precursor": 10, "co-reactant": 100}}, "surfaces": {"Mo(110)": {"is": "bare Mo(110)", "work_function_eV": {"r²SCAN+rVV10": 4.75}}, "SiO₂": {"is": "amorphous SiO₂ with 4.1 OH per nm²", "note": "This is one patch of 1.5 nm² of one glass, whose sites differ from each other and from other patches'. It has strained small rings, and hollows about 5 Å deep.", "slab's_band_edges_from_the_vacuum_eV": {"r²SCAN+rVV10": {"highest_filled": -8.15, "lowest_empty": -1.93}, "HSE06-D3(BJ)": {"highest_filled": -9.09, "lowest_empty": -1.75}}}}, "precursor_on_the_clean_surfaces": {"Mo(110)": {"cell": "1.54 nm², 88 atoms before the gas, 3×3 k-points and 510 eV", "whole_molecule": {"held_by": "4 bonds between its N and the face's Mo and 4 bonds between its Mo and the face's Mo", "shortest_distances_Å": {"its N to the face's Mo": 1.97, "its Mo to the face's Mo": 2.65}, "its_most_stretched_bond": "Mo–N, by 18%", "bader_charge_of_the_bound_molecule_e": -1.7, "binding_energy_eV": {"r²SCAN+rVV10": -5.3, "rev-vdW-DF2": -4.66, "optB88-vdW": -4.65, "spread": "0.65 eV (12%)"}, "vibrations": "calculated", "desorption": {"log10_prefactor_per_second_at_250_C": 24.0, "log10_rate_constant_per_second": {"r²SCAN+rVV10": [-39.7, -27.5, -19.2], "rev-vdW-DF2": [-32.1, -21.3, -14.1], "optB88-vdW": [-31.9, -21.2, -14.0], "spread": [7.8, 6.3, 5.2]}}}, "fastest_reaction_by_r²SCAN+rVV10_at_250_C": {"equation": "Mo(NtBu)₂(NMe₂)₂ → Mo(NtBu)(NMe₂)₂* + NtBu*", "sort": "scission of its Mo–NtBu bond", "lengths_at_its_top_Å": {"Mo–N, parting": 3.67}, "bader_charge_of_the_gas's_atoms_at_its_end_e": -1.91, "barrier_eV": {"r²SCAN+rVV10": 0.47, "rev-vdW-DF2": 0.46, "optB88-vdW": 0.43, "spread": "0.04 eV (9%)"}, "reaction_energy_eV": {"r²SCAN+rVV10": -6.19, "rev-vdW-DF2": -5.48, "optB88-vdW": -5.5, "spread": "0.71 eV (11%)"}, "vibrations": "calculated", "log10_prefactor_per_second_at_250_C": 13.8}, "log10_rate_of_the_fastest_reaction_per_site_per_second": {"r²SCAN+rVV10": [4.2, 4.1, 4.1], "rev-vdW-DF2": [4.2, 4.1, 4.1], "optB88-vdW": [4.2, 4.1, 4.1], "spread": [0.0, 0.0, 0.0]}, "other_reactions": [{"equation": "Mo(NtBu)₂(NMe₂)₂ → Mo(NtBu)₂(NMe₂)* + NMe₂*", "doubts": ["Some of these results are doubtful; see the notes after them."], "r²SCAN+rVV10": {"reaction_energy_eV": -5.79}, "notes_on_the_results": {"doubts": ["Its reaction energy is that of a lower form of the product, to which no way was calculated."]}}, {"equation": "Mo(NtBu)₂(NMe₂)₂ → C₁₂H₂₉MoN₄* + H*, by C–H scission", "doubts": ["Some of these results are doubtful; see the notes after them."], "r²SCAN+rVV10": {"reaction_energy_eV": -6.25}, "notes_on_the_results": {"doubts": ["Another proposed path, which might be lower, came to nothing in DFT.", "Its reaction energy is that of a lower form of the product, to which no way was calculated."]}}]}, "SiO₂": {"cell": "1.45 nm², 101 atoms before the gas, 1×1 k-points and 540 eV", "whole_molecule": {"held_by": "2 hydrogen bonds between its N and the face's H", "shortest_distances_Å": {"its N to the face's H": 1.77}, "bader_charge_of_the_bound_molecule_e": 0.15, "binding_energy_eV": {"r²SCAN+rVV10": -1.36, "rev-vdW-DF2": -1.24, "optB88-vdW": -1.6, "HSE06-D3(BJ)": -1.43, "ωB97M-V": -1.3, "spread": "0.36 eV (26%)"}, "vibrations": "calculated", "desorption": {"log10_prefactor_per_second_at_250_C": 21.2, "log10_rate_constant_per_second": {"r²SCAN+rVV10": [6.0, 8.9, 10.9], "rev-vdW-DF2": [7.5, 10.1, 11.9], "optB88-vdW": [3.1, 6.6, 8.9], "HSE06-D3(BJ)": [5.2, 8.3, 10.3], "ωB97M-V": [6.7, 9.5, 11.4], "spread": [4.4, 3.5, 3.0]}}}, "fastest_reaction_by_r²SCAN+rVV10_at_250_C": {"equation": "O–H* + Mo(NtBu)₂(NMe₂)₂ → O–Mo(NtBu)₂(NMe₂)* + HNMe₂", "doubts": ["Some of these results are doubtful; see the notes after them."], "sort": "exchange of its NMe₂ with the face's O–H", "reaction_energy_with_the_by_product_in_the_gas_eV": {"r²SCAN+rVV10": -1.48, "rev-vdW-DF2": -1.34, "optB88-vdW": -1.65, "HSE06-D3(BJ)": -1.62, "ωB97M-V": -1.53, "spread": "0.31 eV (21%)"}, "desorption_barrier_of_the_by_product_eV": {"r²SCAN+rVV10": 0.76, "rev-vdW-DF2": 0.64, "optB88-vdW": 0.73, "HSE06-D3(BJ)": 0.6, "ωB97M-V": 0.75, "spread": "0.16 eV (21%)"}, "vibrations": "calculated", "notes_on_the_results": {"doubts": ["No barrier was found on the path to its product, so its rate is an upper limit."]}}, "log10_rate_of_the_fastest_reaction_per_site_per_second": {"r²SCAN+rVV10": [4.2, 4.1, 4.1], "rev-vdW-DF2": [4.2, 4.1, 4.1], "optB88-vdW": [4.2, 4.1, 4.1], "HSE06-D3(BJ)": [4.2, 4.1, 4.1], "ωB97M-V": [4.2, 4.1, 4.1], "spread": [0.0, 0.0, 0.0]}, "other_reactions": [{"equation": "O–H* + Mo(NtBu)₂(NMe₂)₂ → O–Mo(NtBu)(NHtBu)(NMe₂)₂*", "doubts": ["Some of these results are doubtful; see the notes after them."], "r²SCAN+rVV10": {"reaction_energy_eV": -1.75}, "notes_on_the_results": {"doubts": ["At 250 °C its product mostly falls back.", "Another proposed path, which might be lower, came to nothing in DFT."]}}]}}, "co_reactant_on_the_clean_surface": {"Mo(110)": {"cell": "1.12 nm², 64 atoms before the gas, 3×3 k-points and 510 eV", "whole_molecule": {"held_by": "2 bonds between its H and the face's Mo", "shortest_distances_Å": {"its H to the face's Mo": 1.88}, "its_most_stretched_bond": "H–H, by 17%", "bader_charge_of_the_bound_molecule_e": -0.17, "binding_energy_eV": {"r²SCAN+rVV10": -0.5, "rev-vdW-DF2": -0.4, "optB88-vdW": -0.35, "spread": "0.15 eV (30%)"}, "vibrations": "calculated", "desorption": {"log10_prefactor_per_second_at_250_C": 14.5, "log10_rate_constant_per_second": {"r²SCAN+rVV10": [9.2, 10.2, 10.9], "rev-vdW-DF2": [10.3, 11.1, 11.7], "optB88-vdW": [10.9, 11.6, 12.1], "spread": [1.7, 1.4, 1.2]}}}, "fastest_reaction_by_r²SCAN+rVV10_at_250_C": {"equation": "H₂ → H* + H*", "sort": "scission of its H–H bond", "lengths_at_its_top_Å": {"H–H, parting": 1.06}, "bader_charge_of_the_gas's_atoms_at_its_end_e": -0.98, "barrier_eV": {"r²SCAN+rVV10": 0.05, "rev-vdW-DF2": 0.07, "optB88-vdW": 0.08, "spread": "0.03 eV"}, "top_eV": {"r²SCAN+rVV10": -0.45, "rev-vdW-DF2": -0.34, "optB88-vdW": -0.27, "spread": "0.18 eV (40%)"}, "reaction_energy_eV": {"r²SCAN+rVV10": -1.62, "rev-vdW-DF2": -1.41, "optB88-vdW": -1.33, "spread": "0.29 eV (18%)"}, "vibrations": "calculated"}, "log10_rate_of_the_fastest_reaction_per_site_per_second": {"r²SCAN+rVV10": [6.3, 6.2, 6.2], "rev-vdW-DF2": [6.3, 6.2, 6.1], "optB88-vdW": [6.2, 6.2, 6.1], "spread": [0.1, 0.0, 0.1]}}}, "co_reactant_on_what_the_precursor_leaves_at_250_C": {"SiO₂": {"the_fragment": "It's the product of O–H* + Mo(NtBu)₂(NMe₂)₂ → O–Mo(NtBu)₂(NMe₂)* + HNMe₂. The fragment is taken as given. By r²SCAN+rVV10 at 250 °C and 10 Pa it forms at 10^4.1 s⁻¹ for each site. An atom that is called the face's may be the fragment's.", "cell": "1.45 nm², 138 atoms before the gas, 1×1 k-points and 540 eV", "whole_molecule": {"held_by": "no bond or hydrogen bond, going by distances", "shortest_distances_Å": {"its H to the face's Si": 3.31}, "bader_charge_of_the_bound_molecule_e": 0.0, "binding_energy_eV": {"r²SCAN+rVV10": -0.06, "rev-vdW-DF2": -0.07, "optB88-vdW": -0.1, "HSE06-D3(BJ)": -0.09, "ωB97M-V": -0.08, "spread": "0.04 eV"}, "vibrations": "calculated", "desorption": {"log10_prefactor_per_second_at_250_C": 12.5, "log10_rate_constant_per_second": {"r²SCAN+rVV10": [12.9, 12.8, 12.8], "rev-vdW-DF2": [12.8, 12.7, 12.7], "optB88-vdW": [12.4, 12.4, 12.4], "HSE06-D3(BJ)": [12.5, 12.5, 12.5], "ωB97M-V": [12.6, 12.6, 12.6], "spread": [0.5, 0.4, 0.4]}}}, "fastest_reaction_by_r²SCAN+rVV10_at_250_C": {"equation": "Mo(NtBu)₂(NMe₂)* + H₂ → MoH(NtBu)₂* + HNMe₂", "sort": "transfer of its hydrogen to the fragment's NMe₂", "lengths_at_its_top_Å": {"H–H, parting": 0.97, "H–N, forming": 1.46, "Mo–H, forming": 1.89}, "barrier_eV": {"r²SCAN+rVV10": 1.22, "rev-vdW-DF2": 1.27, "optB88-vdW": 1.3, "HSE06-D3(BJ)": 1.25, "ωB97M-V": 1.34, "spread": "0.12 eV (10%)"}, "top_eV": {"r²SCAN+rVV10": 1.17, "rev-vdW-DF2": 1.2, "optB88-vdW": 1.2, "HSE06-D3(BJ)": 1.16, "ωB97M-V": 1.26, "spread": "0.10 eV (9%)"}, "reaction_energy_with_the_by_product_in_the_gas_eV": {"r²SCAN+rVV10": 0.88, "rev-vdW-DF2": 0.88, "optB88-vdW": 0.93, "HSE06-D3(BJ)": 0.7, "ωB97M-V": 0.62, "spread": "0.31 eV (35%)"}, "desorption_barrier_of_the_by_product_eV": {"r²SCAN+rVV10": 1.06, "rev-vdW-DF2": 0.93, "optB88-vdW": 1.07, "HSE06-D3(BJ)": 0.96, "ωB97M-V": 1.06, "spread": "0.14 eV (13%)"}, "vibrations": "calculated", "log10_prefactor_per_second_at_250_C": 10.2}, "log10_rate_of_the_fastest_reaction_per_site_per_second": {"r²SCAN+rVV10": [-10.7, -8.0, -6.1], "rev-vdW-DF2": [-11.1, -8.3, -6.4], "optB88-vdW": [-11.1, -8.3, -6.4], "HSE06-D3(BJ)": [-10.7, -7.9, -6.0], "ωB97M-V": [-11.9, -8.9, -6.9], "spread": [1.2, 1.0, 0.9]}, "other_reactions": [{"equation": "Mo(NtBu)₂(NMe₂)* + H₂ → MoH(NtBu)(NHtBu)(NMe₂)*", "doubts": ["Some of these results are doubtful; see the notes after them."], "r²SCAN+rVV10": {"top_eV": 1.37, "reaction_energy_eV": 0.03}, "notes_on_the_results": {"doubts": ["At 250 °C its product mostly falls back.", "Its reaction energy is that of a lower form of the product, to which no way was calculated."]}}]}}, "comparison": {"about": "These are calculated steps on ideal slabs, and no forecast of whether or where a film grows, even where the methods agree. A rule that we built on such steps called 22 of 50 published cases of selective deposition rightly (44%), where always saying “no selectivity” gets 25. What follows comes from the same states as the rates above. The precursor's uptake is how often an empty site gains it for at least a second. Where the bound molecule stays that long, every collision is assumed to count, less any that a calculated saddle before that state turns back. Otherwise it's the collisions times the chance of its likeliest reaction that leaves its central atom there. It has a range where a product can fall back or carry that atom off, or where the whole molecule, if it ignored its neighbours, would fill most sites but leaves within a second, as the further step that uses that state up takes a second or no time. Where r²SCAN+rVV10 has a by-product leave within that second, its calculated exit is the further step, and gives no range.", "log10_of_the_precursor's_uptake_on_Mo(110)_over_that_on_SiO₂": {"r²SCAN+rVV10": [0.0, 0.0, 0.0], "rev-vdW-DF2": [0.0, 0.0, 0.0], "optB88-vdW": [0.0, 0.0, 0.0], "spread": [0.0, 0.0, 0.0]}, "at_250_C": "By r²SCAN+rVV10, on Mo(110) the precursor binds by 5.3 eV and stays, and is assumed to be taken up at every collision, which is an upper limit, as any barrier on its way in is left out. On SiO₂ the precursor is taken up by reacting (O–H* + Mo(NtBu)₂(NMe₂)₂ → O–Mo(NtBu)₂(NMe₂)* + HNMe₂), at about 10^4 s⁻¹. On SiO₂ DFT didn't search for a barrier on the way to that path's start, so the rate may be too high. Its calculated uptake is within tenfold on the two by all 3 methods. It's over 1 s⁻¹ on both by all 3 methods."}, "run_times": {"about": "Measured hours of all the calculations that this pair draws on, most of which other records share. A card is a GPU.", "programs": ["dft", "dft", "PET-MAD-S 1.6.0", "simple-dftd3 1.7"], "r²SCAN+rVV10": {"core_hours": 1708.86, "card_hours": 0.09}, "rev-vdW-DF2": {"core_hours": 86.12}, "optB88-vdW": {"core_hours": 83.61}, "HSE06-D3(BJ)": {"core_hours": 2.9, "card_hours": 0.08}, "ωB97M-V": {"core_hours": 14.73, "card_hours": 0.17}, "searches, and other runs": {"core_hours": 272.11, "card_hours": 0.12}}}